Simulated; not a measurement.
{"formula": "Sr4Ga(CN2)N3", "space_group": "P2_1/c", "property": "elastic stiffness", "method": {"name": "r²SCAN, from the stresses under strains of about 1% with the atoms relaxed, at 0 K", "program": "dft", "known_error": "In our tests of r²SCAN on semiconductors and insulators without moments, the bulk modulus was typically 6% from the measured one (167 crystals), and the shear modulus 4%, mostly too high (57)."}, "notes": ["The constants are the independent ones, in Voigt's notation, with x along a and y in the plane of a and b.", "The first three moduli are a polycrystal's, as Hill's means of Reuss's and Voigt's bounds, and they give the sound speeds and the Debye temperature. The hydrostatic bulk modulus is a single crystal's, in the limit of zero pressure. The minimum conductivity is Cahill's estimate of what vibrations alone would carry in the same solid fully disordered, at high temperature, and isn't the crystal's.", "An elastically stable crystal can still have unstable vibrations.", "The remaining notes are on the crystal's structure and ground state.", "The gap in r²SCAN is typically 20 to 30% too narrow, by our tests."], "structure": {"cell": {"a": 13.493, "b": 7.43, "c": 7.439, "beta": 97.99}, "sites": [["Sr", "4e", 0.0189, 0.2487, 0.4943], ["Sr", "4e", 0.1799, 0.5286, 0.7834], ["Sr", "4e", 0.3293, 0.1562, 0.6666], ["Sr", "4e", 0.3541, 0.6795, 0.5156], ["Ga", "4e", 0.1445, 0.5165, 0.2911], ["C", "4e", 0.4536, 0.0527, 0.2956], ["N", "4e", 0.0039, 0.5052, 0.2568], ["N", "4e", 0.2186, 0.6538, 0.1414], ["N", "4e", 0.2226, 0.1406, 0.9571], ["N", "4e", 0.3773, 0.0048, 0.3564], ["N", "4e", 0.4757, 0.6055, 0.2775]], "relaxed_in": "r²SCAN", "starting_structure": "a measured one from the Crystallography Open Database"}, "values": {"bulk_modulus_GPa": 64.8, "shear_modulus_GPa": 38.4, "young_modulus_GPa": 96.2, "poisson_ratio": 0.25, "elastically_stable": true, "elastic_constants_GPa": {"C11": 139, "C12": 38.9, "C13": 44.4, "C22": 114, "C23": 48.4, "C33": 109, "C44": 54.8, "C55": 37.4, "C66": 34.8, "C15": -32.9, "C25": -8.2, "C35": -14.6, "C46": -7.0}, "density_g_per_cm3": 4.52, "hydrostatic_bulk_modulus_GPa": 60.1, "bulk_modulus_bounds_GPa": [60.1, 69.5], "shear_modulus_bounds_GPa": [36.1, 40.8], "universal_anisotropy_index": 0.81, "bulk_over_shear_modulus": 1.69, "young_moduli_along_x_y_z_GPa": [97.3, 89.3, 81.6], "linear_compressibilities_along_x_y_z_per_TPa": [6.02, 4.92, 5.69], "longitudinal_sound_speed_km_per_s": 5.07, "transverse_sound_speed_km_per_s": 2.92, "mean_sound_speed_km_per_s": 3.24, "debye_temperature_K": 377, "minimum_lattice_thermal_conductivity_W_per_m_K": 0.93}, "measured": ["Measured on Sr4GaN3(CN2) (monoclinic): density 4.532 g/cm³ (150 K, calculated from X-ray cell)."], "ground_state": {"method": "r²SCAN", "program": "dft", "energy_above_hull_meV_per_atom": 0, "magnetic_order": "none"}, "run_times": {"this_property": ["r²SCAN relaxation in a fixed cell for the elastic constants, 9 runs (44 atoms, 36 k-points): from 31 s (3 steps) to 92 s (6 steps) on 16 vCPUs (AMD EPYC), summing to 11 min."]}}